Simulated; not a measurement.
{"formula": "MnNi3Zn4", "space_group": "Immm", "property": "orbital make-up of the electronic states", "method": {"name": "r²SCAN, with Löwdin's projections of the states", "program": "our DFT code", "known_error": "In our tests on 61 crystals, our DFT code and VASP agreed within 0.05 eV on a centre and 1 point on a share nine times in ten, but another choice of orbitals often changes a share by 10 to 60% of itself, and typically moves a centre by 0.1 eV, or by 0.3 for an early metal's d and 0.7 for a metal's p."}, "notes": ["Our DFT code projects the states on free atoms' orbitals, made orthogonal by Löwdin's method, and our own script averages over energy, so counts and shares are approximate.", "A shell's centre is the mean energy of the middle 80% of its filled states, over all its element's atoms, and its marks are the means around their 10% and 90% points. Its count includes its share of the bonds, so a formally empty shell has one too.", "In our tests against measurement (in arXiv:1505.05245 and arXiv:2007.11150), r²SCAN put the d states of Zn and Cd 1.6 to 3.2 eV too high.", "Energies are from the Fermi level, and states are counted down to −12 eV, or −17 for Zn 3d. A shell may have gaps between its marks, so its centre is a mean and needn't be a level. Weight in a distant band can pull a mark far out, and the centre too.", "Densities of states are of both spins, and are converged to about 5%, except beside narrow peaks and in dips. Those at the Fermi level are averaged over about 0.1 eV, so beside a steep edge they take in its tail.", "The remaining notes are on the crystal's structure and ground state.", "r²SCAN can give a metal moments that are too large, or that the real one lacks, and can choose the wrong order."], "caution": "Some of these results are doubtful; see the notes after them.", "values": {"filled_shells": {"Mn 3d": {"electrons_per_atom": 5.7, "centre_eV": -2.96, "lower_mark_eV": -4.6, "upper_mark_eV": -1.2}, "Ni 3d": {"electrons_per_atom": 9.0, "centre_eV": -1.88, "lower_mark_eV": -3.5, "upper_mark_eV": -0.9}, "Zn 3d": {"electrons_per_atom": 10.0, "centre_eV": -7.66, "lower_mark_eV": -8.4, "upper_mark_eV": -7.1}}, "states_at_the_fermi_level_per_eV_per_atom": 0.3, "mean_states_per_eV_per_atom_in_ranges_from_the_fermi_level": {"−1.5 to 0 eV": 0.99, "−0.3 to 0 eV": 0.31, "0 to 0.3 eV": 0.32, "0 to 1.5 eV": 0.37}, "shares_at_the_fermi_level_percent": {"Ni 3d": 42, "Mn 3d": 9, "Zn 3d": 1, "the rest": 48}, "states_at_the_fermi_level_per_eV_per_atom_of_its_element": {"Mn 3d": 0.23, "Ni 3d": 0.34, "Zn 3d": 0.009}}, "structure": {"cell": {"a": 3.361, "b": 3.774, "c": 15.436}, "sites": [["Mn", "2a", 0, 0, 0], ["Ni", "2c", 0.5, 0.5, 0], ["Ni", "4j", 0.5, 0, 0.1248], ["Zn", "4i", 0, 0, 0.2494], ["Zn", "4j", 0.5, 0, 0.3796]], "relaxed_in": "r²SCAN", "starting_structure": "a calculated one from the Alexandria database"}, "ground_state": {"method": "r²SCAN", "program": "our DFT code", "energy_above_hull_meV_per_atom": 39, "magnetic_order": "ferromagnetic"}, "notes_on_the_results": {"notes": ["Within 1.5 eV of the Fermi level the density of states, per eV and atom and averaged over about 0.1 eV, is highest (2.33) at the lower end of that range. Within 1.5 eV of the Fermi level it is lowest (0.30) at +0.50 eV.", "The rest of the states lies in shells that aren't named, such as most elements' outer s, or in no orbital, as between the atoms. At the Fermi level it is so large that the named shells are a poor description. Most metals' empty p shells aren't projected on, so their neighbours' counts and shares take in part of that weight."]}, "run_times": {"this_property": ["Our DFT code, r²SCAN single point with density of states (8 atoms, 11×11×11 k-mesh, 20×20×20 k-mesh for the density of states, spin-polarised): 1.9 min on 16 vCPUs (AMD EPYC)."]}}